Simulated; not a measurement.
{"formula": "Na2Pd3S4", "space_group": "Fddd", "property": "electric field gradients and quadrupole couplings", "method": {"name": "r²SCAN", "program": "dft", "known_error": "In our tests on 74 crystals, 83 quadrupole couplings of various elements lay typically 10% from the measured ones, and within 25% four times in five, though small ones can be far off."}, "notes": ["The gradients are for atoms at rest. Vzz is the tensor's principal value of largest size. A coupling is the size of eQVzz/h, for the isotope's tabulated quadrupole moment Q (Stone, IAEA, INDC(NDS)-0833, 2021). A site's number counts its element's sites in the structure's order."], "caution": "Some of these results are doubtful; see the notes after them.", "values": {"sites": {"Na": {"Vzz_1e21_V_per_m2": 0.33, "asymmetry": 0.97, "Vzz_axis": "at 72° to its shortest bond (to S)", "isotope": "23Na", "quadrupole_coupling_size_MHz": 0.823, "highest_NQR_line_MHz": 0.472}, "Pd1": {"Vzz_1e21_V_per_m2": null}, "Pd2": {"Vzz_1e21_V_per_m2": null}, "S": {"Vzz_1e21_V_per_m2": -2.54, "asymmetry": 0.64, "isotope": "33S", "quadrupole_coupling_size_MHz": 4.26, "highest_NQR_line_MHz": 2.27}}}, "structure": {"origin_choice": 2, "cell": {"a": 6.536, "b": 9.847, "c": 23.125}, "sites": [["Na", "16g", 0.125, 0.125, 0.5464], ["Pd", "8a", 0.125, 0.125, 0.125], ["Pd", "16g", 0.125, 0.125, 0.3732], ["S", "32h", 0.1154, 0.3064, 0.0581]], "relaxed_in": "r²SCAN", "starting_structure": "a calculated one from the Open Quantum Materials Database"}, "ground_state": {"method": "r²SCAN", "program": "dft", "energy_above_hull_meV_per_atom": 69, "magnetic_order": "none"}, "notes_on_the_results": {"notes": ["In 10²¹ V/m², Vzz comes out as −7.38 (asymmetry 0.81) at Pd1 and −4.92 (asymmetry 0.66) at Pd2. That isn't given as a value, since it's what is left of large parts that cancel, on which our codes have disagreed.", "Where the asymmetry is near 1, Vzz's sign and axis say little.", "The remaining notes are on the crystal's structure and ground state.", "The crystal lies 69 meV per atom above another structure of this formula, one from our own calculations in space group Immm.", "At its size, the gap in r²SCAN is typically 20 to 40% too narrow, by our tests, and can be under half the real one."]}, "run_times": {"this_property": ["r²SCAN single point with electric field gradients (18 atoms, 96 k-points): 44 s on 4 vCPUs (Intel Xeon)."]}}